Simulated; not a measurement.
{"formula": "BaRh2SnSb", "space_group": "P4/nmm", "property": "Mössbauer parameters", "of": {"nucleus": "119Sn"}, "method": {"name": "r²SCAN", "program": "dft", "known_error": "In our tests its isomer shifts missed 27 measured ones by 0.12 mm/s on average, and its splittings were typically a quarter off, and too large for tin(II)."}, "notes": ["The parameters are for atoms at rest. Velocities are for the γ ray of 23.87 keV. The splitting has the sign of eQVzz, for the excited level's tabulated quadrupole moment Q of −132 mb (Stone, IAEA, INDC(NDS)-0833, 2021).", "The hyperfine field rests on the calculated magnetic order, leaves out its orbital and dipolar parts, and isn't given as a value. At Sb in Pd₂MnSb it was 15% too large (Phys. Rev. C 13, OSTI 7362589).", "The isomer shift is against CaSnO₃ or SnO₂, from the density at the nucleus by a straight line that is fitted to the measured shifts of 27 sites. How well it ranks similar crystals hasn't been tested.", "Spin–orbit coupling is left out, which can move the gradients at and beside Sn and Sb. In our tests it moved some heavy elements' by next to nothing, and Bi's in Bi₂Se₃ by over half.", "The gradients are those of the magnetic state, whose order, uneven filling of the orbitals or slight distortion can give a site a gradient or an asymmetry that the structure's symmetry forbids.", "The remaining notes are on the crystal's structure and ground state.", "The magnetic orders were compared without spin–orbit coupling, which is strong on Rh, and can change which is lowest."], "caution": "The crystal's structure or ground state is in some doubt; see the notes after the results.", "values": {"sites": {"Sn": {"isomer_shift_mm_per_s": 1.83, "quadrupole_splitting_mm_per_s": 0.91, "Vzz_1e21_V_per_m2": -11.0, "asymmetry": 0, "Vzz_axis": "along c", "contact_hyperfine_field_T": null}}}, "structure": {"origin_choice": 2, "cell": {"a": 4.607, "c": 10.933}, "sites": [["Ba", "2c", 0.25, 0.25, 0.2474], ["Rh", "2a", 0.75, 0.25, 0], ["Rh", "2c", 0.25, 0.25, 0.6295], ["Sn", "2b", 0.75, 0.25, 0.5], ["Sb", "2c", 0.25, 0.25, 0.8771]], "relaxed_in": "r²SCAN", "starting_structure": "a calculated one from the Open Quantum Materials Database"}, "ground_state": {"method": "r²SCAN", "program": "dft", "energy_above_hull_meV_per_atom": 29, "magnetic_order": "antiferromagnetic", "kind_of_order_is_decided_in_this_method": false}, "notes_on_the_results": {"notes": ["At Sn the calculation gives a contact hyperfine field of zero.", "By Löwdin's projections, Sn's valence shell holds 1.35 s and 2.58 p electrons, of which the p orbital along the axis of Vzz holds 0.96 electrons, and the two across it 0.81 each on average. These counts move charge from anions to cations, so they compare only between sites with like neighbours, and to about 0.03 electron. In our tests an imbalance of under 0.2 electron followed the gradient poorly. In a few test crystals an s electron was worth about +3.6 mm/s of shift, and a p electron −0.4.", "The remaining notes are on the crystal's structure and ground state.", "The magnetic order is undecided, since the lowest states are too close to rank with confidence. DFT often gives a metal weak moments that the real one lacks, so this one's may not be real."]}, "run_times": {"this_property": ["r²SCAN single point with electric field gradients, 2 runs (20 atoms, spin-polarised): 44 s (256 k-points) and 85 s (392 k-points) on 16 vCPUs (AMD EPYC).", "r²SCAN single point (20 atoms, 256 k-points, spin-polarised): 62 s on 16 vCPUs (AMD EPYC).", "Together these used 51 vCPU-minutes."]}}